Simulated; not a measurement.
{"formula": "ZrCuGaGe", "space_group": "P4/nmm", "property": "electric field gradients and quadrupole couplings", "method": {"name": "r²SCAN", "program": "dft", "known_error": "In our tests on 74 crystals, 83 quadrupole couplings of various elements lay typically 10% from the measured ones, and within 25% four times in five, though small ones can be far off."}, "notes": ["The gradients are for atoms at rest. Vzz is the tensor's principal value of largest size. A coupling is the size of eQVzz/h, for the isotope's tabulated quadrupole moment Q (Stone, IAEA, INDC(NDS)-0833, 2021)."], "caution": "Some of these results are doubtful; see the notes after them.", "values": {"sites": {"Zr": {"Vzz_1e21_V_per_m2": 1.42, "asymmetry": 0.0, "isotope": "91Zr", "quadrupole_coupling_size_MHz": 6.04, "highest_NQR_line_MHz": 1.81}, "Cu": {"Vzz_1e21_V_per_m2": 0.0}, "Ga": {"Vzz_1e21_V_per_m2": -3.59, "asymmetry": 0.0, "isotope": "69Ga", "quadrupole_coupling_size_MHz": 14.8, "highest_NQR_line_MHz": 7.42}, "Ge": {"Vzz_1e21_V_per_m2": 12.8, "asymmetry": 0.0, "isotope": "73Ge", "quadrupole_coupling_size_MHz": 60.5, "highest_NQR_line_MHz": 10.1}}}, "structure": {"origin_choice": 2, "cell": {"a": 3.827, "c": 9.028}, "sites": [["Zr", "2c", 0.25, 0.25, 0.2469], ["Cu", "2a", 0.75, 0.25, 0], ["Ga", "2b", 0.75, 0.25, 0.5], ["Ge", "2c", 0.25, 0.25, 0.8161]], "relaxed_in": "r²SCAN", "starting_structure": "a calculated one from the Alexandria database"}, "ground_state": {"method": "r²SCAN", "program": "dft", "energy_above_hull_meV_per_atom": 70, "magnetic_order": "none"}, "notes_on_the_results": {"notes": ["At Cu, Vzz is under 0.005 in size, and is counted as zero.", "At Zr, Ga and Ge, a coarser mesh of k-points may change the gradient by up to a quarter, or by 0.04 × 10²¹ V/m² where it is small."]}, "run_times": {"this_property": ["r²SCAN single point with electric field gradients (8 atoms, 2,904 k-points): 22 s on 16 vCPUs (AMD EPYC).", "r²SCAN single point with electric field gradients (8 atoms, 1,440 k-points): 35 s on 4 vCPUs (AMD EPYC).", "Together these used 8.2 vCPU-minutes."]}}